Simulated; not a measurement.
{"formula": "RhRuO4", "space_group": "Cmmm", "property": "plasma frequency and Fermi velocity", "method": {"name": "r²SCAN", "program": "The DFT code and BoltzTraP2 26.3.1", "known_error": "In our tests on 28 metals, its plasma frequencies missed the measured ones by 13% in the median and were mostly too high, most of all in the magnets Fe and FeSn, at 1.7 and 2.6 times the measured."}, "notes": ["BoltzTraP2 interpolated the bands from 280 irreducible k-points. The sums over the Fermi surface are at 300 K, without spin–orbit coupling. The plasma frequency is Drude's, unscreened. All electrons are taken to have one mean free path λ, which isn't calculated. Correlations that make electrons heavier are left out.", "These are the figures of the magnetic order that is given, and can change much with that order.", "The remaining notes are on the crystal's structure and ground state.", "Without a U, r²SCAN can turn an insulating oxide or halide with moments into a metal.", "r²SCAN can give a metal moments that are too large, or that the real one lacks, and can choose the wrong order."], "caution": "The crystal's structure or ground state is in some doubt; see the notes after the results.", "values": {"plasma_frequency_eV": 1.92, "rms_fermi_velocity_1e5_m_per_s": 2.58, "resistivity_times_mean_free_path_1e-16_ohm_m2": 40.2, "lowest_plasma_frequency_eV": 1.19, "highest_plasma_frequency_eV": 2.77, "resistivity_times_mean_free_path_along_best_axis_1e-16_ohm_m2": 25.3, "resistivity_times_mean_free_path_along_worst_axis_1e-16_ohm_m2": 68.3}, "structure": {"cell": {"a": 6.305, "b": 6.386, "c": 3.1}, "sites": [["Rh", "2a", 0, 0, 0], ["Ru", "2c", 0.5, 0, 0.5], ["O", "4h", 0.1979, 0, 0.5], ["O", "4i", 0, 0.3099, 0]], "relaxed_in": "r²SCAN", "starting_structure": "a calculated one from the Open Quantum Materials Database"}, "ground_state": {"method": "r²SCAN", "program": "dft", "energy_above_hull_meV_per_atom": 0, "magnetic_order": "antiferromagnetic"}, "notes_on_the_results": {"notes": ["The plasma frequency is 2.77 eV along a, 1.40 along c and 1.19 along b, with a root mean square of 1.92. On their own k-mesh, these sums have 0.22 states per eV and atom at the Fermi level.", "The resistivity times λ is 25.3 × 10⁻¹⁶ Ω m² along a, 48.8 along c and 68.3 along b, with a harmonic mean of 40.2.", "The remaining notes are on the crystal's structure and ground state.", "The ground state leaves out spin–orbit coupling, which is strong on Ru, and can change or remove the moments, and with them the order and any gap."]}, "run_times": {"this_property": ["r²SCAN single point with band energies, 3 runs (12 atoms, 720 k-points, spin-polarised): from 19 s (bands at 102 k-points) to 35 s (bands at 280 k-points) on 16 vCPUs (AMD EPYC), summing to 86 s.", "BoltzTraP2, band interpolation and Boltzmann transport, 2 runs (12 atoms, 10 bands): 6 s (102 irreducible k-points) and 6 s (280 irreducible k-points) on 4 vCPUs (AMD EPYC).", "Together these used 24 vCPU-minutes."]}}